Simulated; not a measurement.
{"molecule": "MoCl4(PMe3)", "what": "The cross section and rate for the ionisation of tetrachloro(trimethylphosphine)molybdenum by electrons, with its polarisability, in the gas", "formula": "C3H9Cl4MoP", "ligands": {"PMe3": "trimethylphosphine"}, "about": "Each species is calculated as one molecule in vacuum, in its lowest form found. Molecules are chosen to fill series, and some have never been made.", "series": ["The ions of MCl4(PMe3), in the gas", "The ions of MoClₙ(PMe3), in the gas", "The ions of MoCl4(PMe3)ₙ, in the gas"], "method": {"structure": "The lowest form found of the neutral, a triplet, from starts that the learned potential OrbMol-v2 proposed. It was relaxed in ωB97X-D3(BJ), in PySCF.", "cross_section": "The binary-encounter-Bethe (BEB) model of Kim and Rudd (Phys. Rev. A 50, 3954), a formula with no fitted constant, on the binding and kinetic energies of Hartree–Fock orbitals from PySCF 2.15.1. Those are in def2-TZVP. The level with the largest share (74%) of the orbital that ωB97X-D3(BJ)'s ion lacks is moved to ωB97M-V's vertical ionisation energy, as is any that lies above that, and the others keep Hartree–Fock's energies, which are often too deep. The rates depend strongly on those levels, so they're rougher than the peak. It's the total over all the ions that a collision gives, but leaves out excitation followed by autoionisation. Orbitals of like energies are listed together. Atoms beyond Ne have that basis uncontracted, and SBKJC core potentials, after Huo and Kim (Chem. Phys. Lett. 319, 576). Ionisation from those cores is left out.", "on_G₀W₀'s_levels": "The same sum, on ωB97X-D3(BJ)'s orbitals in that basis, with their binding energies from PySCF's G₀W₀ (density-fitted, by analytic continuation), and with no level moved. Each estimates a band of the photoelectron spectrum, without spin–orbit coupling, though beyond about 20 eV a real band often breaks up into satellites. Levels that DFT puts deeper than 40 eV only keep DFT's energies, and are marked so. A level's make-up is Löwdin's, in the free atoms' orbitals. Each spin has levels of its own, which only roughly stand for the ion's multiplets.", "dipole_and_polarisability": "ωB97M-V without its VV10 term, in PySCF, with all electrons in x2c-TZVPPall and diffuse functions. The polarisability is the electronic part alone, from the dipole in small static fields."}, "checks_against_measurements": ["On 1 measured peak cross section of a transition metal's compound, BEB on Hartree–Fock's levels is off by 0.30 Å² (2.0%), but that is too few to judge. BEB on G₀W₀'s levels is off by 9.7%.", "The rates, and the cross sections away from the peak, aren't checked.", "On 23 measured first photoelectron bands of transition metals' compounds (mostly closed shells), G₀W₀ is off by a mean of 0.25 eV (2.6%) and at most 0.7 eV, which passes the limit of 5% that was set beforehand. Their deeper levels aren't checked.", "On 16 measured polarisabilities (of hydrides, halides, three metallocenes and OsO4), ωB97M-V is off by a mean of 0.31 Å³ (3.6%), which passes the limit of 6% that was set beforehand, as do its trends. It had no case like this one, so this counts as unchecked."], "vertical_ionisation_energy_eV": {"ωB97M-V": 8.35, "PBE0-D3(BJ)": 8.11, "r²SCAN-D4": 7.83, "B2GP-PLYP-D3(BJ)": 7.9}, "Hartree–Fock_orbitals_[binding_eV,kinetic_eV,electrons]": [[10.6, 26.4, 2], [10.8, 38.1, 2, "moved to the ionisation energy"], [11.3, 23.9, 2], [11.9, 28.2, 2], [12.5, 23.7, 2], [13.2, 23.5, 7], [13.5, 23.9, 1], [13.9, 28.1, 5], [14.4, 27.6, 3], [14.6, 28.6, 2], [14.9, 24.6, 2], [15.7, 27.6, 2], [15.7, 36.8, 2], [16.3, 27.3, 4], [17.1, 24.3, 4], [17.6, 22.3, 2], [21.0, 22.6, 2], [26.7, 33.6, 4], [28.1, 15.5, 2], [29.2, 23.0, 2], [29.5, 16.1, 6], [51.6, 50.5, 3], [55.6, 50.2, 3], [83.6, 33.3, 1], [86.7, 32.9, 1], [306.4, 435.9, 6]], "BEB_cross_section_Å²": {"10 eV": 0.304, "12 eV": 0.934, "15 eV": 3.4, "20 eV": 9.87, "30 eV": 19.0, "50 eV": 26.4, "70 eV": 27.9, "100 eV": 27.0, "200 eV": 21.1, "500 eV": 12.3, "1000 eV": 7.38}, "its_peak": {"eV": 72, "Å²": 27.9}, "BEB_rate_coefficient_for_Maxwellian_electrons_m³_per_s": {"kT = 2 eV": {"value": 6.5e-16, "with_the_methods'_highest_and_lowest_ionisation_energies": [6.5e-16, 7.8e-16]}, "kT = 3 eV": {"value": 5.2e-15, "with_the_methods'_highest_and_lowest_ionisation_energies": [5.2e-15, 5.7e-15]}, "kT = 5 eV": {"value": 3.5e-14, "with_the_methods'_highest_and_lowest_ionisation_energies": [3.5e-14, 3.7e-14]}, "kT = 10 eV": {"value": 1.9e-13, "with_the_methods'_highest_and_lowest_ionisation_energies": [1.9e-13, 1.9e-13]}}, "on_G₀W₀'s_levels": {"G₀W₀_levels_[binding_eV,kinetic_eV,electrons,make-up]": [[8.5, 47.2, 2, "49% Cl 3p, 48% Mo 4d"], [9.7, 26.7, 2, "49% Cl 3p, 29% P 3p"], [10.3, 24.4, 2, "97% Cl 3p"], [10.7, 25.8, 2, "95% Cl 3p"], [11.5, 24.1, 2, "99% Cl 3p"], [12.1, 24.1, 8, "86% Cl 3p"], [12.4, 28.3, 1, "44% Cl 3p, 23% Mo 4d"], [12.7, 28.7, 1, "42% Cl 3p, 23% Mo 4d"], [12.8, 28.7, 4, "48% C 2p"], [13.1, 29.6, 4, "55% Cl 3p, 27% Mo 4d"], [13.4, 30.4, 2, "63% Cl 3p, 31% Mo 4d"], [13.5, 25.3, 2, "82% Cl 3p"], [14.6, 28.2, 2, "59% C 2p, 38% H 1s"], [15.1, 26.4, 4, "58% C 2p, 34% H 1s"], [15.8, 24.0, 4, "55% C 2p, 28% H 1s"], [16.2, 22.3, 2, "52% C 2p, 26% H 1s"], [18.8, 23.6, 2, "36% C 2p, 26% P 3s"], [23.4, 15.7, 2, "91% Cl 3s"], [23.4, 34.4, 4, "52% C 2s, 35% H 1s"], [24.4, 16.2, 4, "93% Cl 3s"], [24.9, 21.7, 2, "32% Cl 3s, 26% C 2s"], [25.2, 17.2, 2, "52% Cl 3s"], [46.6, 50.3, 3, "98% Mo 4p", "DFT's"], [48.2, 50.2, 3, "98% Mo 4p", "DFT's"], [74.6, 33.3, 2, "98% Mo 4s", "DFT's"], [280.4, 435.5, 6, "99% C 1s", "DFT's"]], "BEB_cross_section_Å²": {"10 eV": 0.271, "12 eV": 1.35, "15 eV": 5.44, "20 eV": 13.3, "30 eV": 23.7, "50 eV": 31.5, "70 eV": 32.6, "100 eV": 31.2, "200 eV": 24.0, "500 eV": 13.8, "1000 eV": 8.27}, "its_peak": {"eV": 68, "Å²": 32.6}, "BEB_rate_coefficient_for_Maxwellian_electrons_m³_per_s": {"kT = 2 eV": 9.1e-16, "kT = 3 eV": 7.3e-15, "kT = 5 eV": 4.7e-14, "kT = 10 eV": 2.4e-13}, "agreement": "Its first level, at 8.50 eV, is 1% above ωB97M-V's vertical ionisation energy without its spin–orbit shift. Its peak is 17% above that on Hartree–Fock's levels, and its rate at kT = 3 eV is 41% above theirs."}, "in_ωB97M-V": {"dipole_moment_D": 7.45, "mean_polarisability_Å³": 24.6}, "atoms_in_ωB97X-D3(BJ)_Å": "Mo 0.000 0.000 0.000; Cl -1.059 1.638 -1.144; Cl 2.243 0.138 0.256; Cl -0.002 -1.581 -1.685; Cl -1.185 -1.195 1.511; C 0.789 1.140 3.355; P 0.003 1.711 1.827; C 0.874 3.238 1.395; C -1.654 2.245 2.325; H 0.764 1.924 4.126; H 1.831 0.866 3.141; H 0.259 0.248 3.719; H 1.919 2.998 1.151; H 0.400 3.684 0.510; H 0.846 3.954 2.230; H -1.600 2.992 3.130; H -2.168 2.677 1.455; H -2.224 1.371 2.670", "run_times": ["ωB97X-D3(BJ) relaxations of a neutral species, with its vibrations, and its single points in four functionals and with spin–orbit coupling, and its ions at that structure, its Hartree–Fock orbitals and its dipole in small fields, in PySCF (18 atoms): 3,352 s on 16 vCPUs (AMD EPYC).", "ωB97X-D3(BJ) single points of a neutral and its cation, with the neutral's Hartree–Fock orbitals and G0W0 levels, in PySCF (18 atoms): 657 s on 16 vCPUs (Intel Xeon)."]}